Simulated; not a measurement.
{"material": "Mo₃Os on diamond(110)", "family": "contacts to diamond", "design": {"semiconductor": "diamond", "face": "(110)", "contact": "Mo3Os", "termination": null}, "name": "Mo₃Os on diamond(110)", "semiconductor": "diamond", "semiconductor_face": "(110)", "contact": "Mo3Os", "contact_structure": "relaxed from COD 1538575", "contact_space_group": "Pm-3n", "spin": "none, so any magnetic order is left out", "terminating_element": null, "segregated_element": null, "method": "Periodic cells of alternating semiconductor and contact, each with two interfaces and its own orientation of the contact, which takes the strain. The learned potential PET-MAD chose each cell's endings and arrangement. Our DFT code then relaxed all but the semiconductor's middle in r²SCAN (PAW, 480 eV). A barrier joins r²SCAN's Fermi level to the bulk's HSE06 band edges through the electrostatic potential in that middle, with spin–orbit coupling in the valence edge. It and the interface energy are means of the cell's two interfaces. The interface energy is against the bulk semiconductor and the strained contact, whose strain energy is the learned potential's, at the chemical potentials given, which are in the middle of any range that is left free, and against the pure element for any added atoms. That with no reservoir has each cell at the potentials that favour it least, of those that the two crystals allow. A relaxation has settled once its forces are under 0.12 eV/Å and the next step promises under 0.03 eV, or once they are under 0.35 eV/Å and two steps have gained under 0.03 eV.", "check_against_measurements": {"summary": "This method failed its comparison with measurements on such contacts. Against published hole barriers of 38 contacts on bare or terminated diamond, it was 0.62 eV off (root mean square), and 0.31 eV too high on average. The difference between two contacts or terminations was 0.66 eV off, which ties with the 0.67 eV of predicting none. Compounds and interface energies are unchecked. That comparison came before terminated faces were made to keep their order, and a rerun of most of those cases was no better. The calculated gap is 5.30 eV, against a measured 5.47 (as quoted by Baumann and Nemanich, Journal of Applied Physics 83, 2072, 1998). So these values are this method's, and aren't known to be a real contact's.", "properties": {}}, "notes": ["with one cell, the barrier is that of the arrangement found, and another search could give a different one", "every interface is clean and at 0 K; the search lets the outer 3 to 4 Å of each crystal mix, which for a reactive metal can take up most or all of the contact, as that may be only 11 Å thick", "the search is short and can miss the lowest arrangement, and the barriers have no image lowering or band bending", "the k-mesh is shifted to leave out the zone's centre, so states at a band's very edge aren't sampled; a negative barrier means that the Fermi level lies in the band, and its size is rough", "VASP supplied the band edges' small steps from the k-mesh to the true extrema, and the spin–orbit shift"], "electron_barrier_eV": 4.32, "hole_barrier_eV": 0.98, "hse06_band_gap_eV": 5.3, "interface_energy_J_per_m2": 4.0, "interface_energy_with_no_reservoir_J_per_m2": 4.0, "values_are": "means over the cells", "cells_without_a_result": 0, "barrier_standard_error_eV": 0.14, "barrier_standard_error_is": "from the 0.14 eV by which such a contact's cells usually scatter", "chemical_potentials_against_the_elements_eV": {"C": 0.0, "Mo": 0.01, "Os": 0.01}, "cells": [{"contact_face": "(110)", "contact_strains_percent": [1.3, 1.3], "area_angstrom2": 35.9, "formula": "C104Mo26Os8", "electron_barrier_eV": 4.32, "hole_barrier_eV": 0.98, "interface_energy_J_per_m2": 4.0, "k_mesh": [6, 4, 1], "largest_force_eV_per_angstrom": 0.285, "relaxation_settled": true, "thickest_mixed_layer_angstrom": 0.0, "contact_atoms": 34, "contact_atoms_over_3.6_angstrom_from_the_semiconductors": 22, "structure_from_the_learned_potential": {"lattice_angstrom": [[5.035, 0.0, 0.0], [0.0, 7.121, 0.0], [1.263, 1.234, 31.526]], "species": ["Mo", "Mo", "Os", "Os", "Mo", "Mo", "Mo", "Mo", "C", "C", "C", "C", "C", "C", "C", "C", "C", "C", "C", "C", "C", "C", "C", "C", "C", "C", "C", "C", "C", "C", "C", "C", "C", "C", "C", "C", "C", "C", "C", "C", "C", "C", "C", "C", "C", "C", "C", "C", "C", "C", "C", "C", "C", "C", "C", "C", "C", "C", "C", "C", "C", "C", "C", "C", "C", "C", "C", "C", "C", "C", "C", "C", "C", "C", "C", "C", "C", "C", "C", "C", "C", "C", "C", "C", "C", "C", "C", "C", "C", "C", "C", "C", "C", "C", "C", "C", "C", "C", "C", "C", "C", "C", "C", "C", "C", "C", "C", "C", "C", "C", "C", "C", "Mo", "Mo", "Mo", "Mo", "Os", "Os", "Mo", "Mo", "Mo", "Mo", "Mo", "Mo", "Os", "Os", "Mo", "Mo", "Mo", "Mo", "Mo", "Mo", "Os", "Os", "Mo", "Mo", "Mo", "Mo"], "cartesian_positions_angstrom": [[2.519, 4.326, -10.894], [0.003, 2.42, -10.782], [-0.001, 5.294, -9.985], [2.521, 1.472, -9.958], [2.519, 6.028, -8.882], [0.003, 0.677, -8.702], [1.247, 3.427, -8.546], [3.788, 3.422, -8.545], [0.001, 6.213, -6.976], [1.271, 5.355, -6.953], [3.768, 5.354, -6.953], [1.21, 1.79, -6.949], [3.821, 1.791, -6.947], [2.515, 2.624, -6.892], [-0.002, 2.686, -6.834], [2.52, 6.174, -6.836], [1.24, 0.88, -5.697], [3.788, 0.878, -5.694], [0.001, 7.111, -5.689], [2.513, 0.018, -5.691], [1.264, 4.434, -5.664], [3.767, 4.44, -5.664], [2.519, 3.547, -5.653], [-0.008, 3.585, -5.625], [1.265, 5.346, -4.405], [0.003, 6.226, -4.417], [3.771, 5.353, -4.414], [1.251, 1.781, -4.409], [2.514, 6.241, -4.399], [3.776, 1.778, -4.4], [2.516, 2.669, -4.396], [-0.007, 2.68, -4.382], [0.0, 0.0, -3.147], [3.777, 4.451, -3.147], [0.0, 3.561, -3.147], [3.777, 0.89, -3.147], [2.518, 0.0, -3.147], [1.259, 4.451, -3.147], [2.518, 3.561, -3.147], [1.259, 0.89, -3.147], [1.259, 1.78, -1.888], [0.0, 6.231, -1.888], [1.259, 5.341, -1.888], [0.0, 2.67, -1.888], [3.777, 1.78, -1.888], [2.518, 6.231, -1.888], [3.777, 5.341, -1.888], [2.518, 2.67, -1.888], [2.518, 3.561, -0.629], [1.259, 0.89, -0.629], [2.518, 0.0, -0.629], [1.259, 4.451, -0.629], [0.0, 3.561, -0.629], [3.777, 0.89, -0.629], [0.0, 0.0, -0.629], [3.777, 4.451, -0.629], [3.777, 5.341, 0.629], [2.518, 2.67, 0.629], [3.777, 1.78, 0.629], [2.518, 6.231, 0.629], [1.259, 5.341, 0.629], [0.0, 2.67, 0.629], [1.259, 1.78, 0.629], [0.0, 6.231, 0.629], [0.0, 0.0, 1.888], [3.777, 4.451, 1.888], [0.0, 3.561, 1.888], [3.777, 0.89, 1.888], [2.518, 0.0, 1.888], [1.259, 4.451, 1.888], [2.518, 3.561, 1.888], [1.259, 0.89, 1.888], [1.259, 1.78, 3.147], [0.0, 6.231, 3.147], [1.259, 5.341, 3.147], [0.0, 2.67, 3.147], [3.777, 1.78, 3.147], [2.518, 6.231, 3.147], [3.777, 5.341, 3.147], [2.518, 2.67, 3.147], [1.26, 4.441, 4.394], [3.78, 4.448, 4.393], [2.524, 3.56, 4.4], [2.509, -0.001, 4.405], [-0.002, 3.557, 4.405], [3.767, 0.887, 4.402], [-0.007, 0.001, 4.408], [1.253, 0.894, 4.407], [1.249, 5.334, 5.646], [3.773, 5.342, 5.653], [-0.004, 6.223, 5.666], [3.782, 1.769, 5.661], [2.508, 6.219, 5.664], [2.532, 2.663, 5.666], [5.035, 2.658, 5.666], [1.267, 1.782, 5.676], [1.255, 4.419, 6.88], [3.78, 4.457, 6.91], [5.032, 3.566, 6.925], [2.522, 3.58, 6.918], [3.784, 0.861, 6.934], [0.018, 0.011, 6.95], [1.266, 0.89, 6.948], [2.514, 0.009, 6.953], [3.78, 1.829, 8.078], [1.264, 5.319, 8.086], [3.788, 5.38, 8.145], [2.481, 6.211, 8.2], [0.054, 6.219, 8.2], [5.033, 2.647, 8.21], [2.531, 2.654, 8.198], [1.267, 1.788, 8.23], [0.018, 4.574, 9.795], [2.512, 4.574, 9.796], [1.267, 0.203, 9.948], [3.781, 1.97, 10.132], [3.783, 6.527, 11.209], [1.265, 2.7, 11.224], [1.265, 5.58, 12.037], [3.784, 3.671, 12.142], [2.522, 1.048, 12.899], [0.008, 1.048, 12.899], [1.264, 3.743, 13.754], [3.783, 5.509, 13.768], [1.262, 6.391, 14.675], [3.78, 2.83, 14.69], [1.26, 1.933, 15.5], [3.779, 0.183, 15.494], [2.526, 4.619, 16.389], [-0.0, 4.615, 16.388], [1.262, 0.178, 17.28], [3.78, 1.929, 17.282], [1.261, 2.841, 18.092], [3.781, 6.405, 18.079], [1.26, 5.49, 19.023], [3.779, 3.725, 19.008], [2.521, 1.071, 19.882], [0.008, 1.07, 19.884]]}, "structure_relaxed_in_r2scan": {"lattice_angstrom": [[5.035, 0.0, 0.0], [0.0, 7.121, 0.0], [1.262, 1.221, 31.536]], "species": ["Mo", "Mo", "Os", "Os", "Mo", "Mo", "Mo", "Mo", "C", "C", "C", "C", "C", "C", "C", "C", "C", "C", "C", "C", "C", "C", "C", "C", "C", "C", "C", "C", "C", "C", "C", "C", "C", "C", "C", "C", "C", "C", "C", "C", "C", "C", "C", "C", "C", "C", "C", "C", "C", "C", "C", "C", "C", "C", "C", "C", "C", "C", "C", "C", "C", "C", "C", "C", "C", "C", "C", "C", "C", "C", "C", "C", "C", "C", "C", "C", "C", "C", "C", "C", "C", "C", "C", "C", "C", "C", "C", "C", "C", "C", "C", "C", "C", "C", "C", "C", "C", "C", "C", "C", "C", "C", "C", "C", "C", "C", "C", "C", "C", "C", "C", "C", "Mo", "Mo", "Mo", "Mo", "Os", "Os", "Mo", "Mo", "Mo", "Mo", "Mo", "Mo", "Os", "Os", "Mo", "Mo", "Mo", "Mo", "Mo", "Mo", "Os", "Os", "Mo", "Mo", "Mo", "Mo"], "cartesian_positions_angstrom": [[2.517, 4.362, -10.898], [-0.002, 2.37, -10.849], [-0.001, 5.261, -10.026], [2.516, 1.475, -9.931], [2.519, 6.009, -8.87], [0.002, 0.652, -8.745], [1.252, 3.436, -8.547], [3.784, 3.432, -8.547], [-0.0, 6.233, -6.95], [1.26, 5.369, -6.946], [3.776, 5.369, -6.946], [1.215, 1.799, -6.928], [3.821, 1.799, -6.928], [2.518, 2.628, -6.88], [0.001, 2.687, -6.818], [2.518, 6.188, -6.83], [1.251, 0.881, -5.685], [3.787, 0.882, -5.685], [0.001, 7.119, -5.682], [2.52, 0.028, -5.686], [1.264, 4.445, -5.674], [3.777, 4.446, -5.673], [2.52, 3.558, -5.661], [0.002, 3.59, -5.633], [1.265, 5.349, -4.412], [0.002, 6.232, -4.414], [3.773, 5.35, -4.411], [1.26, 1.782, -4.409], [2.518, 6.24, -4.407], [3.78, 1.782, -4.409], [2.52, 2.668, -4.403], [0.002, 2.675, -4.393], [0.0, 0.0, -3.147], [3.777, 4.451, -3.147], [0.0, 3.561, -3.147], [3.777, 0.89, -3.147], [2.518, 0.0, -3.147], [1.259, 4.451, -3.147], [2.518, 3.561, -3.147], [1.259, 0.89, -3.147], [1.259, 1.78, -1.888], [0.0, 6.231, -1.888], [1.259, 5.341, -1.888], [0.0, 2.67, -1.888], [3.777, 1.78, -1.888], [2.518, 6.231, -1.888], [3.777, 5.341, -1.888], [2.518, 2.67, -1.888], [2.518, 3.561, -0.629], [1.259, 0.89, -0.629], [2.518, 0.0, -0.629], [1.259, 4.451, -0.629], [0.0, 3.561, -0.629], [3.777, 0.89, -0.629], [0.0, 0.0, -0.629], [3.777, 4.451, -0.629], [3.777, 5.341, 0.629], [2.518, 2.67, 0.629], [3.777, 1.78, 0.629], [2.518, 6.231, 0.629], [1.259, 5.341, 0.629], [0.0, 2.67, 0.629], [1.259, 1.78, 0.629], [0.0, 6.231, 0.629], [0.0, 0.0, 1.888], [3.777, 4.451, 1.888], [0.0, 3.561, 1.888], [3.777, 0.89, 1.888], [2.518, 0.0, 1.888], [1.259, 4.451, 1.888], [2.518, 3.561, 1.888], [1.259, 0.89, 1.888], [1.259, 1.78, 3.147], [0.0, 6.231, 3.147], [1.259, 5.341, 3.147], [0.0, 2.67, 3.147], [3.777, 1.78, 3.147], [2.518, 6.231, 3.147], [3.777, 5.341, 3.147], [2.518, 2.67, 3.147], [1.26, 4.446, 4.396], [3.778, 4.446, 4.4], [2.52, 3.557, 4.41], [2.516, -0.005, 4.414], [0.0, 3.556, 4.41], [3.776, 0.881, 4.403], [0.0, -0.004, 4.413], [1.259, 0.886, 4.404], [1.26, 5.333, 5.647], [3.778, 5.341, 5.654], [0.003, 6.226, 5.675], [3.769, 1.769, 5.659], [2.517, 6.226, 5.676], [2.515, 2.659, 5.675], [5.024, 2.658, 5.674], [1.253, 1.775, 5.668], [1.256, 4.424, 6.891], [3.774, 4.462, 6.918], [5.028, 3.571, 6.928], [2.52, 3.572, 6.929], [3.774, 0.869, 6.944], [0.008, 0.017, 6.942], [1.256, 0.902, 6.945], [2.504, 0.017, 6.943], [3.777, 1.831, 8.087], [1.26, 5.331, 8.075], [3.777, 5.392, 8.138], [2.474, 6.22, 8.186], [0.045, 6.219, 8.185], [5.035, 2.65, 8.203], [2.519, 2.65, 8.203], [1.26, 1.788, 8.212], [0.008, 4.58, 9.804], [2.511, 4.584, 9.804], [1.258, 0.245, 10.003], [3.776, 2.007, 10.127], [3.779, 6.542, 11.187], [1.261, 2.754, 11.283], [1.261, 5.645, 12.105], [3.778, 3.654, 12.155], [2.524, 1.048, 12.871], [-0.001, 1.048, 12.872], [1.261, 3.742, 13.77], [3.778, 5.497, 13.768], [1.261, 6.366, 14.694], [3.779, 2.851, 14.718], [1.261, 1.898, 15.488], [3.778, 0.196, 15.516], [2.518, 4.618, 16.396], [0.004, 4.618, 16.396], [1.261, 0.216, 17.304], [3.779, 1.919, 17.278], [1.261, 2.87, 18.099], [3.778, 6.384, 18.075], [1.261, 5.494, 19.023], [3.778, 3.74, 19.024], [2.523, 1.067, 19.922], [-0.002, 1.067, 19.922]]}}], "run_times": ["structure search with the learned potential PET-MAD (138 atoms): 572 s on 16 vCPUs (Intel Xeon).", "r²SCAN relaxation in our DFT code (138 atoms): 294 s on 16 vCPUs (Intel Xeon).", "r²SCAN single point in our DFT code (138 atoms): 246 s on 16 vCPUs (AMD EPYC)."]}